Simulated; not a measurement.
{"formula": "SrCa6Ni2", "space_group": "Immm", "property": "plasma frequency and Fermi velocity", "method": {"name": "r²SCAN", "program": "The DFT code and BoltzTraP2 26.3.1", "known_error": "In our tests on 28 metals, its plasma frequencies missed the measured ones by 13% in the median and were mostly too high, most of all in the magnets Fe and FeSn, at 1.7 and 2.6 times the measured."}, "notes": ["BoltzTraP2 interpolated the bands from 1166 irreducible k-points. The sums over the Fermi surface are at 300 K, without spin–orbit coupling. The plasma frequency is Drude's, unscreened. All electrons are taken to have one mean free path λ, which isn't calculated. Correlations that make electrons heavier are left out."], "structure": {"cell": {"a": 10.462, "b": 10.546, "c": 10.962}, "sites": [["Sr", "2a", 0, 0, 0], ["Sr", "2d", 0.5, 0, 0.5], ["Ca", "8l", 0, 0.221, 0.2437], ["Ca", "8m", 0.3089, 0, 0.178], ["Ca", "8n", 0.3125, 0.3181, 0], ["Ni", "4h", 0, 0.391, 0.5], ["Ni", "4i", 0, 0, 0.3944]], "relaxed_in": "r²SCAN", "starting_structure": "a calculated one from the Alexandria database"}, "values": {"plasma_frequency_eV": 2.15, "rms_fermi_velocity_1e5_m_per_s": 2.8, "resistivity_times_mean_free_path_1e-16_ohm_m2": 32.0, "lowest_plasma_frequency_eV": 2.07, "highest_plasma_frequency_eV": 2.28, "resistivity_times_mean_free_path_along_best_axis_1e-16_ohm_m2": 28.9, "resistivity_times_mean_free_path_along_worst_axis_1e-16_ohm_m2": 35.8}, "ground_state": {"method": "r²SCAN", "program": "dft", "energy_above_hull_meV_per_atom": 106, "magnetic_order": "none"}, "notes_on_the_results": {"notes": ["The plasma frequency is 2.28 eV along c, 2.10 along a and 2.07 along b, with a root mean square of 2.15. On their own k-mesh, these sums have 0.76 states per eV and atom at the Fermi level.", "The resistivity times λ is 28.9 × 10⁻¹⁶ Ω m² along c, 31.9 along a and 35.8 along b, with a harmonic mean of 32.0."]}, "run_times": {"this_property": ["r²SCAN single point with band energies, 10 runs (18 atoms, 72 k-points): from 14 s (bands at 27 k-points) to 3.4 min (bands at 583 k-points) on 16 vCPUs (Intel Xeon), summing to 15 min.", "BoltzTraP2, band interpolation and Boltzmann transport, 5 runs (18 atoms): from 2 s (11 bands, 171 irreducible k-points) to 8 s (11 bands, 1,166 irreducible k-points) on 4 vCPUs (AMD EPYC), summing to 19 s.", "Together these used 4.1 vCPU-hours."]}}